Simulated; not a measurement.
{"formula": "KSrNpBr6", "space_group": "P-31c", "property": "magnetic ground state among collinear orders", "method": {"name": "r²SCAN+rVV10", "program": "dft", "known_error": "On compounds of Ce, Yb and the actinides in our tests, it told rightly whether a magnet has a net moment or is an antiferromagnet in 29 of 41, and gave moments to 30 of 43 that have no magnetic order."}, "notes": ["The moments are spins alone, and a site's is that within a sphere whose radius is about 0.4 of its atom's shortest bond.", "The values with spin–orbit coupling rest on a further run, with no atom moved and the spins started along c. All the others leave it out. A small change in an actinide's spin doesn't show that the coupling matters little.", "A partly filled 5f shell has several states in r²SCAN, and a calculation can end in one that is up to 0.1 eV per atom above the lowest, with another gap and another ranking of the magnetic orders.", "The moments on neptunium are the spins alone, without the orbital moment, which opposes the spin and is usually as large or larger. The real moments on neptunium, and their order, may be quite different, or they may vanish.", "The fillings of the 5f orbitals in these states weren't compared, so some of the difference between them may not be a coupling of the spins.", "r²SCAN puts the filled 5f levels of neptunium too high and the empty ones too low, so the real gap may be much wider than r²SCAN's, as it was by 1.5 to 2 eV in our tests of three dioxides."], "caution": "Some of these results are doubtful; see the notes after them.", "structure": {"cell": {"a": 7.71, "c": 13.308}, "sites": [["K", "2b", 0, 0, 0], ["Sr", "2c", "1/3", "2/3", 0.25], ["Np", "2d", "2/3", "1/3", 0.25], ["Br", "12i", 0.0134, 0.3672, 0.6268]], "relaxed_in": "r²SCAN+rVV10", "starting_structure": "a calculated one from the Alexandria database"}, "values": {"magnetic_order": "antiferromagnetic", "kind_of_order_is_decided_in_this_method": true, "net_moment_μB_per_formula_unit": 0.0, "site_moments_μB": {"Np": [3.76, -3.76]}, "with_spin_orbit": {"sizes_of_spin_moments_μB": {"Np": 3.63}}, "without_it_on_the_same_k_points": {"sizes_of_spin_moments_μB": {"Np": 3.76}}, "list_of_orders": [{"order": "the ground state's order (spins opposed in 2/3 of the Np–Np pairs at 7.75 Å and 2/3 at 7.97 Å)", "energy_meV_per_magnetic_atom": -50}, {"order": "spins opposed in 2/3 of the Np–Np pairs at 7.75 Å and half at 7.97 Å", "energy_meV_per_magnetic_atom": -49}, {"order": "spins opposed in 2/3 of the Np–Np pairs at 7.75 Å and 1/3 at 7.97 Å", "energy_meV_per_magnetic_atom": 0.0}, {"order": "parallel spins", "energy_meV_per_magnetic_atom": 0}]}, "ground_state": {"method": "r²SCAN+rVV10", "program": "dft", "energy_above_hull_meV_per_atom": 65}, "notes_on_the_results": {"notes": ["By their coarse meshes of k-points, the list's energies can be several meV off.", "Spins are opposed in 2/3 of the Np–Np pairs at 7.71 Å and in 2/3 at 8.01 Å. The spins form alternating (110) layers, 3.9 Å apart. With its spins parallel, the net moment is 4.00 μB per formula unit, which counts the spin outside the spheres too.", "This is the lowest state found from six collinear starts. The list's distances and energies, per Np, are from rougher runs with fewer k-points, on the structure relaxed from parallel spins. With the two compared states relaxed and with the full k-points, this state lies 54 meV per Np below parallel spins. The list leaves out further states, from +551 up.", "In its magnetic order, a distortion strains the crystal by up to 0.5% and shifts atoms by up to 0.02 Å, which is averaged out in the structure that is given."]}}